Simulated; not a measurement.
{"formula": "TlCu3S2", "space_group": "C2/m", "property": "electric field gradients and quadrupole couplings", "method": {"name": "r²SCAN", "program": "dft", "known_error": "In our tests on 74 crystals, 83 quadrupole couplings of various elements lay typically 10% from the measured ones, and within 25% four times in five, though small ones can be far off."}, "notes": ["The gradients are for atoms at rest. Vzz is the tensor's principal value of largest size. A coupling is the size of eQVzz/h, for the isotope's tabulated quadrupole moment Q (Stone, IAEA, INDC(NDS)-0833, 2021). A site's number counts its element's sites in the structure's order.", "Spin–orbit coupling is left out, which can move the gradients at and beside Tl. In our tests it moved some heavy elements' by next to nothing, and Bi's in Bi₂Se₃ by over half.", "We haven't compared a gradient at Tl with measurement, so the known error doesn't cover it.", "The remaining notes are on the crystal's structure and ground state.", "r²SCAN puts Cu's and Ag's filled d levels too high, so such a compound's gap is typically 0.6 to 1.1 eV too narrow, and can close.", "With spin–orbit coupling a gap in r²SCAN is usually too narrow, so it needn't be nearer the real one than the gap without."], "caution": "Some of these results are doubtful; see the notes after them.", "structure": {"cell": {"a": 14.425, "b": 3.808, "c": 8.417, "beta": 110.99}, "sites": [["Tl", "4i", 0.1393, 0, 0.0504], ["Cu", "4i", 0.0584, 0, 0.4046], ["Cu", "4i", 0.3131, 0, 0.5769], ["Cu", "4i", 0.4115, 0, 0.3625], ["S", "4i", 0.1865, 0, 0.6678], ["S", "4i", 0.4757, 0, 0.7681]], "relaxed_in": "r²SCAN", "starting_structure": "a calculated one from the Materials Project"}, "values": {"sites": {"Tl": {"Vzz_1e21_V_per_m2": -2.1, "asymmetry": 0.6}, "Cu1": {"Vzz_1e21_V_per_m2": 6.23, "asymmetry": 0.34, "Vzz_axis": "at 77° to its shortest bond (to S)", "isotope": "63Cu", "quadrupole_coupling_size_MHz": 33.1, "highest_NQR_line_MHz": 16.9}, "Cu2": {"Vzz_1e21_V_per_m2": -4.74, "asymmetry": 0.58, "Vzz_axis": "at 25° to its shortest bond (to S)", "isotope": "63Cu", "quadrupole_coupling_size_MHz": 25.2, "highest_NQR_line_MHz": 13.3}, "Cu3": {"Vzz_1e21_V_per_m2": 6.26, "asymmetry": 0.0, "Vzz_axis": "at 77° to its shortest bond (to S)", "isotope": "63Cu", "quadrupole_coupling_size_MHz": 33.3, "highest_NQR_line_MHz": 16.7}, "S1": {"Vzz_1e21_V_per_m2": -1.82, "asymmetry": 0.94, "isotope": "33S", "quadrupole_coupling_size_MHz": 3.06, "highest_NQR_line_MHz": 1.74}, "S2": {"Vzz_1e21_V_per_m2": -1.98, "asymmetry": 0.39, "isotope": "33S", "quadrupole_coupling_size_MHz": 3.33, "highest_NQR_line_MHz": 1.7}}}, "ground_state": {"method": "r²SCAN", "program": "dft", "energy_above_hull_meV_per_atom": 9, "magnetic_order": "none"}, "notes_on_the_results": {"notes": ["By Löwdin's projections, Cu1's d orbitals hold 9.79 electrons, and dxy + dx²−y² − (dxz + dyz)/2 − dz² is −0.02, with z along the axis of Vzz; Cu2's d orbitals hold 9.81 electrons, and dxy + dx²−y² − (dxz + dyz)/2 − dz² is +0.06, with z along the axis of Vzz; Cu3's d orbitals hold 9.78 electrons, and dxy + dx²−y² − (dxz + dyz)/2 − dz² is −0.02, with z along the axis of Vzz. These counts move charge from anions to cations, so they compare only between sites with like neighbours, and to about 0.03 electron. A positive imbalance makes Vzz more positive, but uneven p orbitals, which aren't counted, often outweigh it.", "Where the asymmetry is near 1, Vzz's sign and axis say little.", "The remaining notes are on the crystal's structure and ground state.", "Learned potentials relaxed some other structures of this formula and put them higher, and DFT didn't calculate them, so one may still be lower."]}, "run_times": {"this_property": ["r²SCAN single point with electric field gradients (12 atoms, 200 k-points): 39 s on 4 vCPUs (AMD EPYC).", "r²SCAN single point (12 atoms, 200 k-points): 38 s on 4 vCPUs (AMD EPYC).", "Together these used 5.1 vCPU-minutes."]}}